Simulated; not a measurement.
{"what": "The least recoil energy that knocks F off a surface, as in sputtering and in the ion step of plasma atomic layer etching", "surface": "Si₀.₅Ge₀.₅(100)-(2×1), with one H on each dimer atom, then modified (added HF: 6 in the cell, or 4.9 per nm²)", "kick": "It's given to the F atom, along the outward normal.", "series": "Other records change the material, its ending, the modifier, its coverage, the kicked atoms or the angle.", "method": "Born–Oppenheimer molecular dynamics in plane-wave PAW DFT, with r²SCAN in VASP, a cutoff of 400 eV and no dipole correction. It has a shifted 2×2 mesh, Gaussian smearing of 0.08 eV, whose free energy it follows, and the PAW files F, Ge, H and Si.", "search": "The kicked atoms are given one common velocity, and the rest start still, at 0 K. Velocity Verlet moves them on VASP's forces, with no thermostat and a time step that keeps each move under about 0.1 Å. As bonds stretch, the electrons are solved again from spin-polarised starts, and a lower state is taken. A trial near the threshold then goes back to about where that state became the lower. The energy that it still gains is added to the outward motion of the kicked atoms and their ligands. A trial ends once the leading atom has turned back, or has come clear, with whatever it carries, by 2.5 Å more than the covalent radii's sum and at least 4 Å, or by 0.8 Å less once it's over the whole slab and pulled by under 0.2 eV/Å. One that does neither in 1.6 ps or 700 steps, or that nears the slab's next image, counts as not leaving. One that is clear counts as leaving if it has energy to spare. That is its kinetic energy along the normal, less the binding that remains and the numerical drift of the total energy, of which a hot molecule, or one with atoms that weren't kicked, is charged only its rise's share. The binding comes from the slab and the fragment calculated apart, each neutral and as it stands. Kicks are tried until one that takes it off and one that doesn't lie within 6%. That assumes that a stronger kick never does less, which can fail where the atom runs into others or can take them with it. Where that seemed likely, a weaker kick was tried too.", "limits": "This is one site and one direction, and counts only the first flight. What leaves is taken to be neutral, and the electrons stay in their lowest state that was found. Their total spin is free to change, which a real flight may be too quick for, and would then cost more. There are no vibrations, which would spread the threshold, and no spin–orbit coupling, which would lower it for a heavy open-shell atom. It isn't the ion energy at which sputtering begins, since an ion passes on only part of its energy, and that has to be turned outwards.", "check_against_measurements": "Three thresholds in r²SCAN were checked against electron-beam damage. A threshold's largest part is the energy to free an atom, which was checked by 24 elements' cohesive energies, without zero-point or spin–orbit terms. In r²SCAN those are a mean of 0.36 eV (6%) off, and the differences between elements 0.51 eV (25%), of which 94% have the right sign. The three thresholds meet the marks that were set beforehand, and those differences miss theirs, of 20%. Neither check has a surface of this sort, so it's unchecked.", "slab": "F₆Ge₂₈H₃₀Si₂₈, over 122 Å². The slab was cut from the bulk crystal, with 7 atomic layers and an H-capped back. The lowest 2 layers and their H are held. Of the surface before its modification: The alloy is one random arrangement, with each layer half Ge and every dimer Si–Ge, whereas Ge gathers at a real face. The modified layer is the lowest, in r²SCAN+rVV10 in our DFT code, of those that learned potentials proposed after 8,206 trial structures. A plasma leaves a layer that is less ordered, and often thicker. Its lattice is r²SCAN+rVV10's, from our DFT code. Its free atoms were relaxed in r²SCAN in VASP, to a largest force of 0.04 eV/Å.", "threshold_in_r²SCAN": {"eV": 7.72, "between_eV": [7.51, 7.923], "found": "as the middle of those two kicks, to within 2.7%", "the_F_leaves_just_above_it_as": "F", "ratio_to_the_frozen_removal_energy": 1.15}, "the_kicked_atoms": {"about": "In r²SCAN, before the kick. Bonds are judged by distance, up to 1.25 times the covalent radii's sum, but none is counted between a compound's cations, and only one for an H on a non-metal. Bader's charges scatter by about 0.1 e between like atoms, and divide a bond between the host's own atoms unreliably.", "kicked_mass_Da": 19.0, "depth_of_the_F_under_the_highest_atom_Å": 0.0, "bonds_to_the_rest_Å": {"F–Si": [1.58]}, "Bader_charges_e": {"the_kicked_F": -0.84, "mean_of_the_atoms_that_hold_it": {"Si": 2.45}}, "the_slab's_gap_on_these_k_points_eV": 1.93}, "frozen_removal_energy": {"about": "The energy to take the kicked atoms far away with every atom frozen, theirs and the slab's, as single points on the r²SCAN structure. The slab and the free atoms are each neutral, and each the lowest that a few starting spins led to. The other methods start from r²SCAN's electronic states, and only rVV10 has long-range dispersion. Nothing relaxes, so it's more than a desorption energy.", "eV": {"r²SCAN": 6.74, "r²SCAN+rVV10": 6.77, "PBEsol": 7.05, "RPBE": 6.42, "HSE06": 6.61}, "the_methods": "agree that it costs energy", "spread_eV": 0.63, "spread_%_of_r²SCAN's": 9.3, "moments_in_r²SCAN_μB": {"free F": 1, "the slab that is left": 1.0}}, "trials_in_r²SCAN": [{"kick_eV": 6.383, "outcome": "the F turned back", "after_fs": 292, "steps_calculated": 225, "highest_rise_Å": 2.1, "drift_of_the_total_energy_%_of_the_kick": 8.1}, {"kick_eV": 6.92, "outcome": "the F turned back", "after_fs": 302, "steps_calculated": 206, "highest_rise_Å": 2.18, "gained_by_changes_of_spin_state_eV": 0.04, "drift_of_the_total_energy_%_of_the_kick": 6.2}, {"kick_eV": 7.51, "outcome": "the F turned back", "after_fs": 206, "steps_calculated": 144, "highest_rise_Å": 3.34, "gained_by_changes_of_spin_state_eV": 0.02, "drift_of_the_total_energy_%_of_the_kick": 2.5}, {"kick_eV": 7.923, "outcome": "F leaves", "after_fs": 78, "steps_calculated": 57, "highest_rise_Å": 3.45, "kinetic_energy_along_the_normal_eV": 0.69, "binding_that_remains_eV": 0.64, "spare_eV": 0.01, "gained_by_changes_of_spin_state_eV": 0.02, "drift_of_the_total_energy_%_of_the_kick": 0.5}, {"kick_eV": 9.733, "outcome": "F leaves", "after_fs": 48, "steps_calculated": 37, "highest_rise_Å": 3.23, "kinetic_energy_along_the_normal_eV": 2.95, "binding_that_remains_eV": 0.57, "spare_eV": 2.33, "gained_by_changes_of_spin_state_eV": 0.05, "drift_of_the_total_energy_%_of_the_kick": 0.5}], "the_slowest_flight_that_left": {"about": "In r²SCAN, after the kick of 7.923 eV. The rise, the kinetic energy and the pull are along the normal, for the centre of mass of the kicked atoms with any ligands that hung on them, less any that have broken away. Their moment is that within the PAW spheres, which hold only part of it.", "columns": ["fs", "rise_Å", "kinetic_energy_eV", "the_cell's_potential_energy_eV", "pull_back_eV_per_Å", "moment_μB"], "rows": [[6.27, 0.53, 6.07, 1.81, 4.6, 0.0], [13.78, 1.06, 3.89, 3.74, 3.54, 0.0], [22.68, 1.56, 2.42, 4.98, 2.47, 0.0], [33.18, 2.03, 1.6, 5.69, 1.3, 0.44], [46.68, 2.52, 1.12, 6.07, 0.71, 0.51], [63.18, 3.04, 0.84, 6.16, 0.44, 0.55]], "hardest_pull_eV_per_Å": 4.6, "at_a_rise_of_Å": 0.53, "as_F_comes_clear": {"angle_from_the_normal_deg": 21, "kinetic_energy_of_its_sideways_motion_eV": 0.1, "kinetic_energy_of_the_slab_eV": 1.0, "largest_move_of_an_atom_of_the_slab_Å": 1.13}}, "least_energy_of_a_particle_that_could_give_the_kick": {"about": "By the kinematics of one elastic head-on collision, from the r²SCAN threshold. They hold only for one direct hit from behind the atom, as by an electron that has crossed a thin foil, and aren't thresholds for a plasma's ions.", "an_ion_eV": {"He": 13.4, "Ne": 7.72, "Ar": 8.83, "Kr": 12.8, "Xe": 17.5}, "an_electron_keV": 62.9}, "tests_of_the_method": {"The frozen removal energy in r²SCAN on a Γ-centred 3×3 mesh": {"eV": 6.74, "difference_eV": 0.0, "difference_%": 0.0}}, "structure": {"about": "In Å, with atoms counted from 0.", "cell": [[11.067, 0.0, 0.0], [0.0, 11.067, 0.0], [0.0, 0.0, 27.0]], "symbols": ["Si", "Si", "Ge", "Si", "Ge", "Si", "Ge", "Ge", "Ge", "Si", "Ge", "Si", "Si", "Si", "Ge", "Ge", "H", "H", "H", "H", "H", "H", "H", "H", "H", "H", "H", "H", "H", "H", "H", "H", "Si", "Ge", "Ge", "Si", "Ge", "Si", "Si", "Ge", "Si", "Ge", "Si", "Ge", "Si", "Ge", "Ge", "Si", "Ge", "Si", "Si", "Ge", "Si", "Ge", "Ge", "Si", "Si", "Si", "Ge", "Ge", "Ge", "Si", "Si", "Si", "Ge", "Ge", "F", "H", "H", "H", "H", "H", "H", "H", "F", "Si", "Ge", "Si", "Ge", "Si", "H", "H", "H", "H", "F", "H", "F", "F", "F", "Ge", "H", "H"], "positions": [[8.3, 5.533, 2.959], [0.0, 8.3, 2.959], [8.3, 0.0, 2.959], [0.0, 2.767, 2.959], [2.767, 5.533, 2.959], [5.533, 8.3, 2.959], [2.767, 0.0, 2.959], [5.533, 2.767, 2.959], [9.683, 4.15, 4.343], [1.383, 6.917, 4.343], [9.683, 9.683, 4.343], [1.383, 1.383, 4.343], [4.15, 4.15, 4.343], [6.917, 6.917, 4.343], [4.15, 9.683, 4.343], [6.917, 1.383, 4.343], [7.483, 4.721, 2.046], [9.133, 6.326, 2.044], [0.831, 9.102, 2.049], [10.237, 7.505, 2.044], [7.467, 10.225, 2.018], [9.121, 0.841, 2.006], [10.257, 1.954, 2.036], [0.807, 3.582, 2.037], [3.584, 6.371, 2.0], [1.93, 4.685, 2.029], [6.342, 9.119, 2.042], [4.724, 7.488, 2.036], [1.928, 10.234, 2.017], [3.598, 0.842, 2.015], [6.372, 3.599, 2.017], [4.704, 1.916, 2.021], [0.025, 5.561, 5.712], [2.704, 8.313, 5.754], [11.111, 0.018, 5.772], [2.748, 2.788, 5.688], [5.557, 5.492, 5.728], [8.292, 8.259, 5.69], [5.526, 11.065, 5.709], [8.294, 2.786, 5.783], [1.369, 4.166, 7.043], [4.115, 6.878, 7.105], [1.406, 9.712, 7.215], [4.137, 1.379, 7.086], [6.926, 4.161, 7.195], [9.672, 6.912, 7.143], [6.889, 9.627, 7.049], [9.721, 1.422, 7.096], [2.707, 5.505, 8.534], [5.524, 8.211, 8.447], [2.919, 10.975, 8.529], [5.529, 2.751, 8.56], [8.272, 5.532, 8.56], [11.033, 8.373, 8.61], [8.318, 11.074, 8.379], [-0.026, 2.858, 8.384], [6.862, 6.909, 9.844], [4.299, 9.6, 9.85], [6.936, 1.274, 9.923], [9.628, 4.053, 9.879], [1.425, 6.996, 9.981], [3.919, 1.557, 13.635], [5.657, 5.473, 11.26], [6.05, -0.585, 11.128], [8.718, 2.244, 11.226], [5.586, -0.09, 13.412], [3.265, 1.628, 15.076], [5.111, -1.338, 14.167], [8.271, 2.751, 12.611], [6.642, 4.545, 11.871], [3.414, 7.843, 12.496], [10.478, 4.886, 10.851], [0.858, 2.052, 9.262], [6.845, 0.459, 14.094], [4.496, 3.009, 13.332], [9.613, 9.824, 9.917], [7.807, 8.754, 11.07], [8.549, 8.027, 13.19], [2.755, 8.521, 11.286], [-0.77, 11.481, 11.458], [0.604, 6.176, 10.988], [0.617, 11.955, 11.269], [2.153, 11.772, 9.518], [-0.899, 10.938, 12.838], [2.718, 1.32, 12.621], [1.796, 9.6, 11.828], [8.396, 9.099, 14.351], [10.085, 7.621, 13.147], [7.775, 6.729, 13.682], [4.141, 4.164, 9.961], [3.246, 3.267, 10.84], [4.974, 6.221, 12.343]], "held_atoms": [0, 1, 2, 3, 4, 5, 6, 7, 8, 9, 10, 11, 12, 13, 14, 15, 16, 17, 18, 19, 20, 21, 22, 23, 24, 25, 26, 27, 28, 29, 30, 31], "kicked_atoms": [66], "direction_of_the_kick": [0, 0, 1], "moves_of_over_0.2_Å_by_the_end_of_the_trial_at_7.923_eV": {"Si 61": [0.0, -0.06, 0.71], "F 66": [0.67, 0.02, 3.45], "F 74": [-0.16, 0.01, 0.76], "F 84": [-0.26, -0.01, 1.1]}}, "run_times": ["r²SCAN relaxation in VASP (92 atoms): 892 s on 32 vCPUs (AMD EPYC).", "single point in VASP (r²SCAN), 6 runs (91 to 92 atoms): 89 to 543 s each on 32 vCPUs (AMD EPYC, Intel Xeon).", "single points of a free atom or molecule in VASP, in several spin states (r²SCAN) (1 atoms): 45 s on 16 vCPUs (AMD EPYC).", "a leg of a r²SCAN trajectory in VASP, 13 runs (92 atoms): 1,191 to 5,653 s each on 32 vCPUs (AMD EPYC, Intel Xeon).", "single points in VASP (r²SCAN, r²SCAN+rVV10, PBEsol, RPBE), 2 runs (91 to 92 atoms): 174 to 494 s each on 32 vCPUs (Intel Xeon).", "single points of a free atom or molecule in VASP, in several spin states (r²SCAN, r²SCAN+rVV10, PBEsol, RPBE) (1 atoms): 59 s on 16 vCPUs (AMD EPYC).", "r²SCAN single point in VASP, with Bader's charges by critic2 (92 atoms): 140 s on 32 vCPUs (AMD EPYC).", "single points in VASP (r²SCAN, HSE06), 2 runs (91 to 92 atoms): 974 to 2,402 s each on 32 vCPUs (AMD EPYC).", "single points of a free atom or molecule in VASP, in several spin states (r²SCAN, HSE06) (1 atoms): 47 s on 16 vCPUs (AMD EPYC)."]}